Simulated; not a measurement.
{"formula": "CuPaS3", "space_group": "Cmcm", "property": "electric field gradients and quadrupole couplings", "method": {"name": "r²SCAN", "program": "dft", "known_error": "In our tests on 74 crystals, 83 quadrupole couplings of various elements lay typically 10% from the measured ones, and within 25% four times in five, though small ones can be far off."}, "notes": ["The gradients are for atoms at rest. Vzz is the tensor's principal value of largest size. A coupling is the size of eQVzz/h, for the isotope's tabulated quadrupole moment Q (Stone, IAEA, INDC(NDS)-0833, 2021). A site's number counts its element's sites in the structure's order.", "Spin–orbit coupling is left out, which can move the gradients at and beside Pa. In our tests it moved some heavy elements' by next to nothing, and Bi's in Bi₂Se₃ by over half.", "The remaining notes are on the crystal's structure and ground state.", "Few compounds of Pa have been made, so a missing competing phase is likelier than usual.", "The ground state's two gaps alone don't show whether spin–orbit coupling has inverted the bands.", "r²SCAN puts Cu's and Ag's filled d levels too high, so such a compound's gap is typically 0.6 to 1.1 eV too narrow, and can close.", "With spin–orbit coupling a gap in r²SCAN is usually too narrow, unless the bands are inverted, so it needn't be nearer the real one than the gap without."], "caution": "The crystal's structure or ground state is in some doubt; see the notes after the results.", "values": {"sites": {"Cu": {"Vzz_1e21_V_per_m2": 2.76, "asymmetry": 0.72, "Vzz_axis": "along a", "isotope": "63Cu", "quadrupole_coupling_size_MHz": 14.7, "highest_NQR_line_MHz": 7.95}, "Pa": {"Vzz_1e21_V_per_m2": null}, "S1": {"Vzz_1e21_V_per_m2": -5.85, "asymmetry": 0.31, "isotope": "33S", "quadrupole_coupling_size_MHz": 9.82, "highest_NQR_line_MHz": 4.99}, "S2": {"Vzz_1e21_V_per_m2": 2.45, "asymmetry": 0.79, "isotope": "33S", "quadrupole_coupling_size_MHz": 4.12, "highest_NQR_line_MHz": 2.26}}}, "structure": {"cell": {"a": 3.77, "b": 12.471, "c": 8.553}, "sites": [["Cu", "4c", 0, 0.0199, 0.25], ["Pa", "4c", 0, 0.7624, 0.25], ["S", "4c", 0, 0.4176, 0.25], ["S", "8f", 0, 0.1575, 0.07]], "relaxed_in": "r²SCAN", "starting_structure": "a guess, made by putting other elements into another crystal's structure, and relaxing or resizing it with learned potentials"}, "ground_state": {"method": "r²SCAN", "program": "dft", "energy_above_hull_meV_per_atom": 0, "magnetic_order": "none"}, "notes_on_the_results": {"notes": ["In 10²¹ V/m², Vzz comes out as −28.6 (asymmetry 0.55) at Pa. That isn't given as a value, since the f shell may be partly filled, and this calculation can't be relied on for which of its orbitals are filled.", "By Löwdin's projections, Cu's d orbitals hold 9.70 electrons, and dxy + dx²−y² − (dxz + dyz)/2 − dz² is +0.04, with z along the axis of Vzz. These counts move charge from anions to cations, so they compare only between sites with like neighbours, and to about 0.03 electron. A positive imbalance makes Vzz more positive, but uneven p orbitals, which aren't counted, often outweigh it.", "The remaining notes are on the crystal's structure and ground state.", "Learned potentials relaxed some other structures of this formula and put them higher, and DFT didn't calculate them, so one may still be lower."]}, "run_times": {"this_property": ["r²SCAN single point with electric field gradients (10 atoms, 240 k-points): 54 s on 4 vCPUs (Intel Xeon).", "r²SCAN single point (10 atoms, 240 k-points): 38 s on 4 vCPUs (Intel Xeon).", "Together these used 6.1 vCPU-minutes."]}}